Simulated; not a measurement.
{"formula": "Ca2TiNbO6", "space_group": "P2_1/m", "property": "a calculation that gave no result", "of": {"calculation": "the phonons' Boltzmann equation", "settings": {"functional": "r2SCAN+U", "temperature": 300, "grain": 100}}, "method": {"name": "the phonons' Boltzmann equation, for the crystal as relaxed in r²SCAN+U (U = 1.4 eV on Ti)", "program": "dft"}, "notes": ["The remaining notes are on the crystal's structure and ground state.", "r²SCAN+U can choose the wrong magnetic order, or give one to a crystal that really has none.", "A U can give moments to a compound with one d electron that really has none, as it does the metal SrVO₃, and VO₂, whose ions really pair."], "structure": {"cell": {"a": 5.468, "b": 7.71, "c": 5.642, "beta": 90.23}, "sites": [["Ca", "2e", 0.014, 0.25, 0.4393], ["Ca", "2e", 0.4852, 0.25, 0.9535], ["Ti", "2a", 0, 0, 0], ["Nb", "2d", 0.5, 0, 0.5], ["O", "2e", 0.5978, 0.25, 0.5305], ["O", "2e", 0.9077, 0.25, 0.0247], ["O", "4f", 0.2112, 0.0489, 0.6985], ["O", "4f", 0.3037, 0.0509, 0.2135]], "relaxed_in": "r²SCAN+U (U = 1.4 eV on Ti)", "starting_structure": "a calculated one from the Open Quantum Materials Database"}, "ground_state": {"method": "r²SCAN+U", "program": "dft", "energy_above_hull_meV_per_atom": 12, "magnetic_order": "antiferromagnetic"}, "notes_on_the_results": {"notes": ["The conductivity isn't settled, since in 2 of the 18 pairs of displaced supercells the electrons settled with other magnetic moments than the crystal's at rest."]}, "run_times": {"this_calculation": ["Drawing of randomly displaced supercells: 4 s on 4 vCPUs (AMD EPYC).", "r²SCAN+U single point, 37 runs (spin-polarised): from 3.1 min (120 atoms, 12 k-points) to 26 min (200 atoms, 12 k-points) on 16 vCPUs (AMD EPYC), summing to 6.8 h.", "r²SCAN+U single point, 3 runs (200 atoms, spin-polarised): from 21 min to 40 min (both of those: 30 k-points) on 32 vCPUs (AMD EPYC), summing to 98 min.", "Together these used 161 vCPU-hours."]}}